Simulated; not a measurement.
{"property": "core-level binding energies and their shifts (XPS)", "surface": "bare monoclinic HfO₂(-111)", "species": "TiI4 (titanium tetraiodide), after a reaction on the surface. It is split into I3Ti (bonded to the surface's Hf and O) and I (bonded to the surface's Hf). Within the adsorbate 1 I–Ti bond opened. Within the slab 1 Hf–O bond opened.", "structure_from": "r²SCAN+rVV10 in our DFT code relaxed it, after a search with a learned potential. That search was for the whole adsorbate and met this product on the way, so other products may lie lower, and the barrier to it wasn't calculated. In that functional it lies at -3.43 eV from the clean slab and the free adsorbate.", "series": ["Core levels of the products of the adsorption of compounds of Ti on bare monoclinic HfO₂(-111), changing the ligands", "Core levels of the products of the adsorption of the compounds MI4 on bare monoclinic HfO₂(-111), changing the central atom M", "Core levels of the products of the adsorption of TiI4 on bare oxides, changing the oxide", "Core levels of the products of the adsorption of TiI4 on monoclinic HfO₂(-111), changing how the surface is ended"], "slab": "The slab was cut from the bulk crystal, with 3 trilayers, of which the lowest is held. Its back is bare and relaxed. Here its cell has 72 O, 36 Hf, Ti and 4 I in all, on 1.31 nm², which makes 0.76 of the added species per nm².", "definition": "A binding energy is the energy that takes one electron out of that atom's core shell, with the other electrons relaxed and the nuclei held, as in the main line of an X-ray photoelectron spectrum (XPS). It counts from the clean face's vacuum level, with the substrate's own lines held where they are on the clean face, as spectra are aligned in practice. A measured spectrum counts from the sample's Fermi level, and so lies several eV lower, so it's the distances between the lines here, the substrate's included, that compare with one. A shift is this line less the other, so that a positive one is a higher binding energy. Its initial-state part is the change in the depth of the shell's Kohn–Sham level without a hole, and its final-state part is the rest, which is negative where the hole is better screened. Satellites, multiplets and vibrations are left out.", "method": "Plane-wave PAW DFT in VASP 6.6.1, in r²SCAN, HSE06 and PBEsol, all on that one structure, with a cutoff of 450 eV, real-space projectors, Gaussian smearing of 0.05 eV, the Γ point, and the Coulomb kernel cut off across the vacuum. The PAW files are O, Hf_sv_GW, Ti_sv and I. Each energy is the difference of two self-consistent total energies, with and without the hole (ΔSCF). The hole is spherical and has no spin, and the rest of the core is frozen. The runs have no spin. The electron leaves the slab. Our own classical correction turns the thin slab, with a hole in every cell, into a thick solid with one hole. It treats the hole as a charge in a layered dielectric (after Komsa and Pasquarello, Phys. Rev. Lett. 110, 095505, 2013), whose permittivity is the slab's own answer to a field in r²SCAN. With a hole the bands' fillings are held, with few or no empty bands, so VASP's warnings of too few bands and of their order are expected. The energy is minimised until a step gains under 3 meV, or for at most 16 steps (twice, if those still gain over 30), in PBEsol from the ground state's orbitals, and then in each other functional from the last one's. That aims at the state which grows out of the ground state, though where the hole pulls an empty level down, electrons can drift into it. Charges are Bader's, from critic2, and count the hole's own. They're only a rough guide to a shift, since a hole makes its atom's basin swell, and the border between two atoms of one element moves easily. So a species' gain of Bader electrons overstates what the hole draws from the slab, most of all where its atom is bonded to the surface. A bond here is a distance within about 0.4 Å of the sum of two covalent radii.", "scale": "The calculation gives only differences, so each functional is made to match one measured line of each element, which no shift depends on: Ti 2p3/2 at 453.8 eV from the Fermi level in titanium (as given by the X-Ray Data Booklet), with HSE06 made to match r²SCAN on TiCl4 gas instead; I 3d5/2 at 627.56 eV in HI gas (as given by Beach, 1985); Hf 4f7/2 at 14.2 eV from the Fermi level in hafnium (as given by the X-Ray Data Booklet), with HSE06 made to match r²SCAN on HfCl4 gas instead; O 1s at 539.9 eV in H2O gas (as given by Ozaki et al., 2016). ", "known_errors": "Our lab check was on OH, water and small molecules on oxides, half of them on TiO₂. r²SCAN missed 14 measured shifts between two lines of one element in one sample by 0.30 eV on average, or 11% of their mean size (HSE06 by 0.31 eV and PBEsol by 0.29 eV), and by 1.1 at most, and had the right sign in 14 of the 14 of 0.2 eV or more. It missed 4 distances between lines of unlike elements by 0.34 eV on average, or 0.16% (HSE06 by 0.26 eV and PBEsol by 0.53 eV), and by 0.5 at most. That met our own marks. It had no case like this one, with such a species on this sort of substrate, so these values' errors may be larger. A transition metal's own line in a compound is less sure: r²SCAN missed 6 measured shifts of Ti, Cr, Fe and Co between gases by 0.45 eV on average, or 18% (HSE06 by 0.30 eV). The scale of Ti and Hf is set in a metallic crystal, and carries over to other materials less well. On such scales r²SCAN's binding energies of gases were off from measurements by -0.1 to +0.1 eV for Sn, -1.2 to -0.3 eV for Ti, -1.1 to -0.3 eV for Cr, +0.3 to +0.4 eV for Fe and +0.2 to +0.9 eV for Co (at most 0.3%), and no other element was tested. A distance between such a line and another element's has that error too, and shifts between like compounds should be surer. On the molecules by which we chose the PAW files, r²SCAN's shifts differed on average from those of all-electron PySCF, whose whole core relaxes, by 0.09 eV for Ti (3%; 3 molecules; 0.10 eV in the final-state part alone), 0.05 eV for I (1%; 3 molecules; 0.32 eV in the final-state part alone), 0.04 eV for Hf (2%; 3 molecules; 0.25 eV in the final-state part alone) and 0.03 eV for O (2%; 8 molecules; 0.05 eV in the final-state part alone). In tests on a few insulators and semiconductors, a line moved by 0.03 eV on average and 0.16 at most with the holes twice as far apart, at the same coverage (21 holes, in PBEsol); by 0.03 eV on average and 0.10 at most with a thicker slab (9 holes, in PBEsol); by 0.01 eV on average and 0.08 at most with a finer k-mesh (15 holes, in PBEsol); by 0.03 eV on average and 0.13 at most with a cutoff of 600 eV and exact projectors (9 holes, in r²SCAN). Between our thin slabs of one compound, the distance of the substrate's own lines from each other varies by up to about 0.4 eV (0.7 in SrTiO₃). No shift of a surface species from a free molecule was checked against measurements, and such a one also has the error of the face's vacuum level. The lines are for this coverage, and include the field of the species in the other cells. In three PBEsol tests outside metals, a quarter of the coverage moved a line by 0.14 to 0.37 eV, or 14 to 27% of the species' change to the vacuum level. A line also depends on its structure: bonds 0.02 Å shorter moved one molecule's Hf 4f by 0.22 eV.", "substrate": {"about": "Its own lines are of a hole on one atom near the clean slab's middle, which is only 4 Å under its outermost atoms, moved by their initial-state shifts to the mean of that element's atoms there.", "binding_energy_eV": {"Hf 4f7/2": {"r²SCAN": 21.57, "HSE06": 21.54, "PBEsol": 21.24}, "O 1s": {"r²SCAN": 535.48, "HSE06": 535.48, "PBEsol": 535.65}}, "standard_deviation_of_those_atoms'_levels_in_r²SCAN_eV": {"Hf": 0.1, "O": 0.33}, "electronic_permittivity_in_the_slab's_middle_in_r²SCAN": 4.6, "change_of_the_vacuum_level_from_the_clean_face's_in_r²SCAN_eV": 0.73}, "lines": [{"line": "Ti 2p3/2", "atom": "Ti1", "which_is": "Ti in I3Ti, bonded to 3 I, and to 2 O of the surface", "atoms_like_it_with_itself": 1, "bond_lengths_ang": {"I": [2.64, 2.75, 2.93], "surface O": [1.76, 1.85]}, "height_over_the_clean_face's_outermost_heavy_atom_ang": 1.3, "doubt": "Its energy was slow to settle, probably as electrons drifted into a level that the hole pulls down. So every functional's value may include some or all of that transfer, and a measured line may be split, or lie higher. ", "binding_energy_eV": {"r²SCAN": 462.31, "HSE06": 462.41, "PBEsol": 461.96}, "shifts": [{"from": "free TiI4's Ti bonded to 4 I", "eV": {"r²SCAN": -0.83, "HSE06": -0.67, "PBEsol": -0.86}, "initial-state_part_in_r²SCAN_eV": -0.02, "final-state_part_in_r²SCAN_eV": -0.81}], "in_r²SCAN": {"bader_charge_without_and_with_the_hole_e": [1.96, 1.65], "species'_gain_of_bader_electrons_with_the_hole": 0.55, "correction_for_the_hole's_images_already_included_eV": 2.62}}, {"line": "I 3d5/2", "atom": "I2", "which_is": "I, bonded to 2 Hf of the surface", "atoms_like_it_with_itself": 1, "bond_lengths_ang": {"surface Hf": [2.94, 3.35]}, "height_over_the_clean_face's_outermost_heavy_atom_ang": 1.4, "binding_energy_eV": {"r²SCAN": 624.04, "HSE06": 624.07, "PBEsol": 624.13}, "shifts": [{"from": "free TiI4's I bonded to Ti", "eV": {"r²SCAN": -2.11, "HSE06": -2.13, "PBEsol": -2.04}, "initial-state_part_in_r²SCAN_eV": -1.26, "final-state_part_in_r²SCAN_eV": -0.85}], "in_r²SCAN": {"bader_charge_without_and_with_the_hole_e": [-0.6, 0.09], "species'_gain_of_bader_electrons_with_the_hole": 0.23, "correction_for_the_hole's_images_already_included_eV": 2.52}}, {"line": "I 3d5/2", "atom": "I3", "which_is": "I in I3Ti, bonded to Ti, and to 2 Hf of the surface", "atoms_like_it_with_itself": 1, "bond_lengths_ang": {"Ti": [2.93], "surface Hf": [3.21, 3.27]}, "height_over_the_clean_face's_outermost_heavy_atom_ang": 1.5, "binding_energy_eV": {"r²SCAN": 624.77, "HSE06": 624.84, "PBEsol": 624.82}, "shifts": [{"from": "free TiI4's I bonded to Ti", "eV": {"r²SCAN": -1.38, "HSE06": -1.37, "PBEsol": -1.36}, "initial-state_part_in_r²SCAN_eV": -0.36, "final-state_part_in_r²SCAN_eV": -1.02}], "in_r²SCAN": {"bader_charge_without_and_with_the_hole_e": [-0.57, 0.05], "species'_gain_of_bader_electrons_with_the_hole": 0.22, "correction_for_the_hole's_images_already_included_eV": 2.57}}, {"line": "I 3d5/2", "atom": "I4", "which_is": "I in I3Ti, bonded to Ti, and to Hf of the surface", "atoms_like_it_with_itself": 1, "bond_lengths_ang": {"Ti": [2.75], "surface Hf": [3.09]}, "height_over_the_clean_face's_outermost_heavy_atom_ang": 1.7, "binding_energy_eV": {"r²SCAN": 624.77, "HSE06": 624.84, "PBEsol": 624.8}, "shifts": [{"from": "free TiI4's I bonded to Ti", "eV": {"r²SCAN": -1.38, "HSE06": -1.36, "PBEsol": -1.37}, "initial-state_part_in_r²SCAN_eV": -0.41, "final-state_part_in_r²SCAN_eV": -0.97}], "in_r²SCAN": {"bader_charge_without_and_with_the_hole_e": [-0.52, 0.08], "species'_gain_of_bader_electrons_with_the_hole": 0.23, "correction_for_the_hole's_images_already_included_eV": 2.6}}, {"line": "I 3d5/2", "atom": "I5", "which_is": "I in I3Ti, bonded to Ti", "atoms_like_it_with_itself": 1, "bond_lengths_ang": {"Ti": [2.64]}, "height_over_the_clean_face's_outermost_heavy_atom_ang": 3.8, "binding_energy_eV": {"r²SCAN": 624.13, "HSE06": 624.2, "PBEsol": 624.2}, "shifts": [{"from": "free TiI4's I bonded to Ti", "eV": {"r²SCAN": -2.02, "HSE06": -2.0, "PBEsol": -1.97}, "initial-state_part_in_r²SCAN_eV": -1.06, "final-state_part_in_r²SCAN_eV": -0.96}], "in_r²SCAN": {"bader_charge_without_and_with_the_hole_e": [-0.5, 0.12], "species'_gain_of_bader_electrons_with_the_hole": 0.31, "correction_for_the_hole's_images_already_included_eV": 2.78}}, {"line": "Hf 4f7/2", "atom": "Hf6", "which_is": "surface Hf bonded to 6 O, and to I of the species", "atoms_like_it_with_itself": 4, "bond_lengths_ang": {"O": [2.01, 2.13, 2.14, 2.14, 2.15, 2.22], "species I": [3.21]}, "height_over_the_clean_face's_outermost_heavy_atom_ang": -1.4, "binding_energy_eV": {"r²SCAN": 21.72, "HSE06": 21.72, "PBEsol": 21.37}, "shifts": [{"from": "the substrate's own line", "eV": {"r²SCAN": 0.15, "HSE06": 0.18, "PBEsol": 0.13}, "initial-state_part_in_r²SCAN_eV": 0.22, "final-state_part_in_r²SCAN_eV": -0.07}], "in_r²SCAN": {"bader_charge_without_and_with_the_hole_e": [2.6, 2.69], "range_of_the_like_atoms'_initial-state_shifts_from_this_one_eV": [-0.21, 0.22], "correction_for_the_hole's_images_already_included_eV": 2.38}}, {"line": "O 1s", "atom": "O7", "which_is": "surface O bonded to 2 Hf, and to Ti of the species", "atoms_like_it_with_itself": 1, "bond_lengths_ang": {"Hf": [2.2, 2.28], "species Ti": [1.85]}, "height_over_the_clean_face's_outermost_heavy_atom_ang": 0.0, "binding_energy_eV": {"r²SCAN": 535.7, "HSE06": 535.75, "PBEsol": 535.82}, "shifts": [{"from": "the substrate's own line", "eV": {"r²SCAN": 0.22, "HSE06": 0.26, "PBEsol": 0.17}, "initial-state_part_in_r²SCAN_eV": 0.57, "final-state_part_in_r²SCAN_eV": -0.35}], "in_r²SCAN": {"bader_charge_without_and_with_the_hole_e": [-1.26, -0.81], "correction_for_the_hole's_images_already_included_eV": 2.52}}, {"line": "O 1s", "atom": "O8", "which_is": "surface O bonded to 2 Hf, and to Ti of the species", "atoms_like_it_with_itself": 1, "bond_lengths_ang": {"Hf": [2.22, 2.24], "species Ti": [1.76]}, "height_over_the_clean_face's_outermost_heavy_atom_ang": 0.2, "binding_energy_eV": {"r²SCAN": 536.15, "HSE06": 536.18, "PBEsol": 536.25}, "shifts": [{"from": "the substrate's own line", "eV": {"r²SCAN": 0.66, "HSE06": 0.69, "PBEsol": 0.6}, "initial-state_part_in_r²SCAN_eV": 0.94, "final-state_part_in_r²SCAN_eV": -0.28}], "in_r²SCAN": {"bader_charge_without_and_with_the_hole_e": [-1.17, -0.75], "correction_for_the_hole's_images_already_included_eV": 2.54}}, {"line": "Hf 4f7/2", "atom": "Hf9", "which_is": "surface Hf bonded to 5 O, and to I of the species", "atoms_like_it_with_itself": 1, "bond_lengths_ang": {"O": [1.92, 1.97, 2.12, 2.14, 2.29], "species I": [3.27]}, "height_over_the_clean_face's_outermost_heavy_atom_ang": -0.8, "binding_energy_eV": {"r²SCAN": 21.41, "HSE06": 21.4, "PBEsol": 21.08}, "shifts": [{"from": "the substrate's own line", "eV": {"r²SCAN": -0.16, "HSE06": -0.14, "PBEsol": -0.15}, "initial-state_part_in_r²SCAN_eV": -0.23, "final-state_part_in_r²SCAN_eV": 0.07}], "in_r²SCAN": {"bader_charge_without_and_with_the_hole_e": [2.56, 2.68], "correction_for_the_hole's_images_already_included_eV": 2.4}}], "agreement_of_the_functionals": {"shifts_whose_sign_they_agree_on": 9, "shifts_whose_sign_they_disagree_on": 0, "their_mean_span": "0.07 eV, or 7% of the shifts' mean size"}, "clean_face's_top_atoms'_binding_energies_in_r²SCAN_eV": ["O bonded to 2 Hf, 0.0 Å deep: 534.35", "Hf bonded to 6 O, 1.4 Å deep: 21.67", "O bonded to 3 Hf, 0.5 Å deep: 535.17", "Hf bonded to 7 O, 1.4 Å deep: 21.33", "O bonded to 4 Hf, 2.2 Å deep: 535.37", "O bonded to 3 Hf, 1.0 Å deep: 535.04", "O bonded to 3 Hf, 2.5 Å deep: 535.28"], "structure": {"about": "In Å, with z along the outward normal. The atoms with lines are numbered, and the rest of the species and the slab's nearest atoms follow.", "cell_ang": [[11.87, 0.0, 0.0], [-4.945, 11.033, 0.0], [0.0, 0.0, 23.0]], "atoms": ["Ti1 0.00 0.00 0.00", "I2 -5.48 0.53 0.07", "I3 0.49 -2.89 0.16", "I4 0.24 2.71 0.36", "I5 -0.72 -0.24 2.53", "Hf6 -0.28 -4.16 -2.68", "O7 1.27 -0.25 -1.33", "O8 -1.35 0.01 -1.13", "Hf9 2.84 -2.92 -2.11", "O 4.39 -3.69 -1.28", "O 3.69 -3.56 -3.77", "O -2.16 -4.70 -2.17", "O 3.82 -1.04 -2.18", "O -0.70 -4.23 -4.77", "O 0.06 -6.19 -3.25", "O 1.69 -4.72 -2.05", "O -1.47 -2.36 -2.67", "Hf 2.79 0.78 -2.54", "O 0.98 -2.46 -3.35", "Hf -3.05 0.96 -2.20", "Hf -0.26 -0.76 -2.94", "O 0.72 1.15 -3.32", "O -1.95 0.15 -3.74", "O -1.63 2.49 -2.40", "O -3.92 -1.03 -2.09", "Hf -5.99 -0.54 -2.61", "Hf 5.42 -4.50 -2.79", "Hf 0.32 3.13 -2.70", "O 2.34 2.75 -2.06", "O -4.01 2.85 -1.83", "Hf 0.41 -6.11 -5.32", "Hf -3.45 -2.99 -2.51", "Hf 0.60 -2.68 -5.60"]}, "run_times": ["the ground state of a slab in VASP, in PBEsol and then r²SCAN and then HSE06, with its answer to a field (113 atoms): 4,354 s on 16 vCPUs (AMD EPYC).", "a core hole of a slab in VASP, in PBEsol and then r²SCAN and then HSE06, 9 runs (113 atoms): 1,671 to 2,955 s each on 16 vCPUs (AMD EPYC, Intel Xeon)."]}